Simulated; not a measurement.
{"formula": "Ca5MnP4", "space_group": "Cm", "property": "relaxed structure and formation energy", "method": {"name": "r²SCAN", "program": "dft", "known_error": "On compounds other than oxides and halides in our tests, it missed measured formation enthalpies by 0.06 eV per atom and volumes by 1.6% on average. Its competing phases and elements may have used any of our builds. Put on one zero, their energies agreed within 0.13 meV per atom in nine of ten, but about one magnetic run in fifty ended in another state."}, "notes": ["A learned potential took the relaxation's first steps, and DFT finished it. No distortion of lower symmetry was looked for, except any that an order of spins or orbitals brings, so the crystal may be unstable against one.", "The hull is built from a list of measured and predicted phases of these elements, in the same method. Most of those were relaxed by a learned potential and then loosely by DFT, which in a few left the potential's cell as it was.", "In our tests the cohesive energies of 22 transition metals missed by 0.4 eV per atom on average, and a compound carries its elements' errors in proportion.", "A label such as Ca1 counts that element's sites, in the structure's order.", "Our list of phases has no other structure of this formula, so none was compared.", "Its gap is called direct or indirect in the zone of the magnetic cell, which is twice as large as the crystal's primitive cell and folds its bands.", "r²SCAN can choose the wrong magnetic order, or give one to a crystal that really has none."], "caution": "Some of these results are doubtful; see the notes after them.", "structure": {"cell": {"a": 16.549, "b": 4.073, "c": 7.19, "beta": 91.89}, "sites": [["Ca", "2a", 0, 0, 0], ["Ca", "2a", 0.0644, 0, 0.4855], ["Ca", "2a", 0.2062, 0, 0.943], ["Ca", "2a", 0.387, 0, 0.6375], ["Ca", "2a", 0.8401, 0, 0.2471], ["Mn", "2a", 0.7167, 0, 0.5913], ["P", "2a", 0.2317, 0, 0.3942], ["P", "2a", 0.467, 0, 0.2864], ["P", "2a", 0.5892, 0, 0.7851], ["P", "2a", 0.8244, 0, 0.8499]], "relaxed_in": "r²SCAN", "before_relaxation": {"source": "a calculated one from the Open Quantum Materials Database", "space_group": "Cm", "cell": {"a": 16.506, "b": 4.081, "c": 7.193, "beta": 91.75}, "sites": [["Ca", "2a", 0, 0, 0], ["Ca", "2a", 0.0658, 0, 0.485], ["Ca", "2a", 0.2067, 0, 0.9444], ["Ca", "2a", 0.3884, 0, 0.6393], ["Ca", "2a", 0.8399, 0, 0.252], ["Mn", "2a", 0.7181, 0, 0.6004], ["P", "2a", 0.2334, 0, 0.4015], ["P", "2a", 0.4681, 0, 0.286], ["P", "2a", 0.59, 0, 0.785], ["P", "2a", 0.8247, 0, 0.853]]}}, "values": {"formation_energy_eV_per_atom": -1.209, "energy_above_hull_meV_per_atom": 39, "cohesive_energy_eV_per_atom": 3.93, "band_gap_eV": 1.53, "gap_is_direct": false, "least_direct_gap_eV": 1.58, "density_g_per_cm3": 2.6, "volume_Å3_per_atom": 24.22, "magnetic_order": "antiferromagnetic", "kind_of_order_is_decided_in_this_method": true, "net_moment_μB_per_formula_unit": 0.0, "dimensions_of_bonding": 3, "is_polar": true, "nearest_neighbours_Å": {"Mn–P": 2.5, "Ca–P": 2.77}, "neighbours": {"Ca1": "5 P (2 at 2.96, 2 at 2.98 and 1 at 3.07 Å) [CaP₅ square pyramid]", "Ca2 and Ca5": "5 P at 2.86 to 2.98 Å [CaP₅ square pyramid]", "Ca3": "5 P (2 at 2.92, 2 at 3.01 and 1 at 3.26 Å) and 2 Mn at 3.26 Å", "Ca4": "5 P (4 at 2.77 to 3.06 and 1 at 3.48 Å) and 2 Mn at 3.48 Å", "Mn": "4 P (2 at 2.50, 1 at 2.53 and 1 at 2.57 Å) [MnP₄ tetrahedron, angles 100 to 114°]", "P1": "2 Mn at 2.50 Å (109° apart) and 5 Ca at 2.87 to 3.26 Å", "P2": "7 Ca at 2.89 to 2.96 Å", "P3": "1 Mn at 2.57 Å and 7 Ca (4 at 2.98, 2 at 3.01 and 1 at 3.48 Å)", "P4": "1 Mn at 2.53 Å and 6 Ca at 2.77 to 3.07 Å"}, "shortest_distances_of_other_pairs_Å": {"Ca–Ca": 3.24}, "lowest_mixture_of_other_formulas": [{"formula": "Ca3P2", "space_group": "C2/m", "share_of_atoms": 0.75, "formation_energy_eV_per_atom": -1.334, "structure_is_from": "OQMD"}, {"formula": "CaMn2P2", "space_group": "P-3m1", "share_of_atoms": 0.25, "formation_energy_eV_per_atom": -0.989, "structure_is_from": "the Materials Project"}], "energy_above_that_mixture_meV_per_atom": 39}, "notes_on_the_results": {"notes": ["Through its 5 P, each Ca shares a face with 0 to 1 Ca, edges with 7 to 8 Ca and 0 to 2 Mn, and corners with 8 to 12 Ca (Ca–P–Ca 95 to 155°) and 0 to 3 Mn. Through its 4 P, Mn shares edges with 7 Ca, and corners with 9 Ca and 2 Mn (Mn–P–Mn 109°).", "The formation energy is relative to fcc Ca, antiferromagnetic δ-Mn (lower in r²SCAN than its usual form) and black P (measured enthalpies usually start from red P or else from white P, which lies higher).", "Without a U, the gap in r²SCAN of a compound with moments on an open d shell can be several times too narrow."]}, "run_times": {"relaxation_and_ground_state": ["The learned potential PET-OMat, first guess at the structure, which DFT may not use (10 atoms): 12 s on 4 vCPUs (Intel Xeon).", "r²SCAN single point, 2 runs (10 atoms, spin-polarised): 21 s (48 k-points) and 21 s (80 k-points, light settings) on 4 vCPUs (AMD EPYC).", "r²SCAN single point, 8 runs (spin-polarised): from 10 s (20 atoms, 40 k-points, light settings) to 34 s (20 atoms, 90 k-points) on 16 vCPUs (AMD EPYC), summing to 2.2 min.", "r²SCAN relaxation, 2 runs (spin-polarised, 5 steps): 19 s (20 atoms, 24 k-points) and 20 s (10 atoms, 80 k-points) on 16 vCPUs (AMD EPYC).", "r²SCAN single point with band energies, 2 runs (20 atoms, 90 k-points, spin-polarised): 49 s (bands at 30 k-points) and 99 s (bands at 107 k-points) on 16 vCPUs (AMD EPYC).", "Together these used 89 vCPU-minutes."]}}